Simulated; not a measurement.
{"formula": "NiRh4Zn2Sn", "space_group": "P4/mmm", "property": "Bader charges", "method": {"name": "r²SCAN, with Bader's analysis of the density", "program": "our DFT code", "known_error": "In our tests on over 100 crystals, our DFT code's and VASP's mean charges of an element differed by 0.01 e in the median, and by about 0.3 e at most, in perchlorates, where our DFT code's match a calculation with all the electrons."}, "notes": ["A Bader charge is not an oxidation state: in a salt it's usually smaller, and in an alloy it also counts how the atoms share the space.", "Our own script averages the atoms' charges, and gives any maximum of the density on a bond between two like atoms of a non-metal or metalloid to those atoms.", "Electrons between the atoms, as in an electride, count as an atom's unless the density has a maximum there.", "The values leave out spin–orbit coupling.", "The remaining notes are on the crystal's structure and ground state.", "r²SCAN can give a metal moments that are too large, or that the real one lacks, and can choose the wrong order."], "values": {"mean_charges_e": {"Ni": 0.3, "Rh": -0.52, "Zn": 0.48, "Sn": 0.82}, "mean_basin_volumes_Å3": {"Ni": 10.8, "Rh": 16.3, "Zn": 10.6, "Sn": 14.1}}, "structure": {"cell": {"a": 4.287, "c": 6.048}, "sites": [["Ni", "1a", 0, 0, 0], ["Rh", "4i", 0, 0.5, 0.2403], ["Zn", "1b", 0, 0, 0.5], ["Zn", "1c", 0.5, 0.5, 0], ["Sn", "1d", 0.5, 0.5, 0.5]], "relaxed_in": "r²SCAN", "starting_structure": "a calculated one from the Open Quantum Materials Database"}, "ground_state": {"method": "r²SCAN", "program": "our DFT code", "energy_above_hull_meV_per_atom": 42, "magnetic_order": "ferromagnetic"}, "run_times": {"this_property": ["Our DFT code, r²SCAN single point with Bader charges (8 atoms, 784 k-points, spin-polarised): 81 s on 4 vCPUs (AMD EPYC)."]}}